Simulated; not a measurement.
{"formula": "La2Co2O5", "space_group": "Pnma", "property": "a calculation that gave no result", "of": {"calculation": "magnetocrystalline anisotropy", "settings": {"functional": "r2SCAN", "self-consistent": false}}, "method": {"name": "magnetocrystalline anisotropy, for the crystal as relaxed in r²SCAN+U (U = 2.3 eV on Co)", "program": "dft"}, "notes": ["The remaining notes are on the crystal's structure and ground state.", "In our tests on oxides, the gap in r²SCAN with a U missed measured ones by 0.5 eV on average, and was about as often too wide as too narrow.", "r²SCAN+U can choose the wrong magnetic order, or give one to a crystal that really has none."], "structure": {"cell": {"a": 5.523, "b": 15.888, "c": 5.676}, "sites": [["La", "8d", 0.0303, 0.1125, 0.4862], ["Co", "4a", 0, 0, 0], ["Co", "4c", 0.0508, 0.25, 0.9467], ["O", "4c", 0.4071, 0.25, 0.8807], ["O", "8d", 0.0326, 0.6407, 0.9213], ["O", "8d", 0.284, 0.0172, 0.7821]], "relaxed_in": "r²SCAN+U (U = 2.3 eV on Co)", "starting_structure": "a calculated one from the Materials Project"}, "ground_state": {"method": "r²SCAN+U", "program": "dft", "energy_above_hull_meV_per_atom": 24, "magnetic_order": "antiferromagnetic"}, "notes_on_the_results": {"notes": ["The anisotropy is not settled, since the spins' response to spin–orbit coupling comes out unstable. An unstable response may be the method's fault, or the calculated collinear order may be no minimum."]}, "run_times": {"this_calculation": ["r²SCAN single point with force-theorem magnetic anisotropy, stopped by an error, 3 runs (36 atoms, 18 k-points, spin-polarised): 2.2 to 5.3 min each on 16 vCPUs (AMD EPYC), summing to 9.9 min."]}}